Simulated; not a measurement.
{"formula": "MnPdGe", "space_group": "P-62m", "property": "magnetocrystalline anisotropy and orbital moments", "method": {"name": "r²SCAN with spin–orbit coupling, in the projected form, by second variation, summed by tetrahedra, without the spins' canting", "program": "dft", "known_error": "On 20 ferromagnetic metals in our tests, given their measured structures and orders, it had the measured easy direction for 16 and the anisotropy constant within a factor of two for 10, but another order can reverse its sign. r²SCAN has no unique form for spins that can tilt. On 60 random magnets with small cells, in the DFT code but with smearing, older PAW data and coarser k-meshes, the spin–orbit part in its multicollinear form, which we trust less, differed from the projected form's by a median of 21%, and had the other sign for 6."}, "notes": ["The anisotropy field is 2K/M, the magnetic hardness is √(K/μ₀M²), and the bound on the energy product is for a coercivity as large as that field.", "The anisotropy is for 0 K, and includes the dipolar energy. We haven't tested the orbital moments against measurements.", "An element's sites are numbered as they come in the structure.", "The remaining notes are on the crystal's structure and ground state.", "r²SCAN can give a metal moments that are too large, or that the real one lacks, and can choose the wrong order.", "r²SCAN's large moments on Mn made several metals' volumes over 5% too large in our tests."], "values": {"anisotropy_constant_MJ_per_m3": 0.82, "anisotropy_energy_meV_per_magnetic_atom": 0.24, "easy_axis": "c", "direction_is_clear_of_the_k_point_error": true, "anisotropy_field_T": 2.2, "magnetic_hardness_parameter": 1.1, "bound_on_the_energy_product_kJ_per_m3": 170, "spin_magnetisation_T": 0.93, "orbital_moments_μB": {"spins along c": {"Mn": 0.011, "Pd": 0.002, "Ge1": -0.005, "Ge2": 0.003}, "spins along a": {"Mn": 0.011, "Pd": 0.003, "Ge1": 0.001, "Ge2": 0.002}}}, "measured": ["Measured: net moment 1.17 μB/atom (at 6 K)."], "structure": {"cell": {"a": 6.617, "c": 3.653}, "sites": [["Mn", "3f", 0.4112, 0, 0], ["Pd", "3g", 0.7395, 0, 0.5], ["Ge", "1a", 0, 0, 0], ["Ge", "2d", "1/3", "2/3", 0.5]], "relaxed_in": "r²SCAN", "starting_structure": "a measured one from the Crystallography Open Database"}, "ground_state": {"method": "r²SCAN", "program": "dft", "energy_above_hull_meV_per_atom": 0, "magnetic_order": "ferromagnetic"}, "notes_on_the_results": {"notes": ["Spin–orbit coupling is added to the collinear state by second variation. In r²SCAN the spin moments within atomic spheres are Mn 3.91, Pd −0.04, Ge1 −0.09, Ge2 −0.17 μB.", "The easy axis is c. Spins at right angles to it, along a, cost 0.236 meV per magnetic atom more, so K = 0.82 MJ/m³, to within about 0.05 from the k-points and how they are summed.", "In meV per magnetic atom, the energy along a less that along c is made of +0.248 from spin–orbit coupling in second variation with smearing, −0.006 from removing the smearing and −0.007 from the dipolar fields between the atoms (without a sample's shape). Half the change in each element's spin–orbit energy is Mn +0.031, Pd +0.252, Ge −0.040. That splits what two elements cause together equally between them, and would add up to the first part if second order were exact.", "Orbital moments are means over a site's atoms, projected on orthogonalised (Löwdin) atomic orbitals, in second variation, and positive where parallel to the atom's spin.", "The dipolar part is summed over the spin density of the run without spin–orbit coupling. It leaves out each atom's field on itself, taking an atom to be all the points that lie nearest to it. With touching spheres as the atoms, it would be −0.006 meV per magnetic atom, in place of −0.007.", "In its projected form, r²SCAN sees the spin density only along the direction that is being tested, so a tilt of the spins away from that direction has no exchange field. Symmetry lets the spins cant when they lie along some of these directions. The projected form leaves out the energy of that canting, which can exceed the whole anisotropy, and reverse its sign.", "The finest k-mesh has 9,720 points. The directions' energies are summed on it by tetrahedra, which have no smearing but converge more slowly with the k-mesh. The density, the spin and orbital moments and the elements' shares have a Gaussian smearing of 0.1 eV. The PAW data and the cutoff, of 528 eV, are the defaults of the DFT code."]}, "run_times": {"this_property": ["r²SCAN single point (9 atoms, 360 k-points, spin-polarised): 47 s on 4 vCPUs (Intel Xeon).", "NumPy and SciPy, dipolar sum over the spin density: 8 s on 4 vCPUs (Intel Xeon).", "r²SCAN single point with force-theorem magnetic anisotropy, continued from the converged state, 2 runs (9 atoms, 360 k-points, spin-polarised): 7.9 min (2,880-point k-mesh for the non-self-consistent bands) and 16 min (9,720-point k-mesh for the non-self-consistent bands) on 4 vCPUs (Intel Xeon).", "Together these used 97 vCPU-minutes."]}}